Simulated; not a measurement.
{"formula": "SrUSn2S6", "space_group": "R3", "property": "band gap", "method": {"name": "HSE06, without phonons or spin–orbit coupling, but for the values that name the coupling", "program": "dft", "known_error": "In our three tests on gaps that end in an empty f level, HSE06 without spin–orbit coupling lay 0 to 1.1 eV above the measured optical gap."}, "notes": ["HSE06's band edges were sought on its k-mesh, at points where the ground state's bands lie at or near their edges, and where its own levels pointed to a narrower gap. So a place that symmetry doesn't fix is usually taken from those bands, and is only rough.", "The change that spin–orbit coupling makes to the gap is from HSE06 made self-consistent with it.", "Coordinates of k are in the reciprocal axes of the conventional cell.", "The remaining notes are on the crystal's structure and ground state.", "The ground state's two gaps alone don't show whether spin–orbit coupling has inverted the bands."], "structure": {"cell": {"a": 7.12, "c": 18.189}, "sites": [["Sr", "3a", 0, 0, 0], ["U", "3a", 0, 0, 0.4849], ["Sn", "3a", 0, 0, 0.2835], ["Sn", "3a", 0, 0, 0.7948], ["S", "9b", 0.0048, 0.3791, 0.2224], ["S", "9b", 0.0253, 0.7315, 0.3939]], "relaxed_in": "r²SCAN+rVV10", "starting_structure": "a calculated one from the Alexandria database"}, "values": {"band_gap_eV": 1.31, "gap_type": "indirect", "valence_top_at": "Γ", "conduction_bottom_at": "near k = (0, 0.5, 0.25)", "least_direct_gap_eV": 1.49, "least_direct_gap_at": "Γ", "band_gap_with_spin_orbit_eV": 0.98, "least_direct_gap_with_spin_orbit_eV": 1.19}, "ground_state": {"method": "r²SCAN+rVV10", "program": "dft", "energy_above_hull_meV_per_atom": 165, "band_gap_eV": 0.6, "band_gap_with_spin_orbit_eV": 0.38, "magnetic_order": "none"}, "run_times": {"this_property": ["HSE06 single point (10 atoms, 4×4×4 k-mesh): 80 s on 16 vCPUs (Intel Xeon).", "HSE06 single point with band energies, 2 runs (10 atoms, 50 k-points): 1.7 min (bands at 1 k-point) and 1.8 min (bands at 2 k-points) on 16 vCPUs (Intel Xeon).", "HSE06+SOC single point with band energies (10 atoms, 50 k-points, bands at 2 k-points): 12 min on 16 vCPUs (Intel Xeon).", "Together these used 4.5 vCPU-hours."]}}